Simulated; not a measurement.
{"formula": "Sr4Al6CrO16", "space_group": "I-4m2", "property": "Seebeck coefficient against doping and temperature", "of": {"carriers": "holes"}, "method": {"name": "Boltzmann equation at a constant relaxation time, on r²SCAN's bands with spin–orbit coupling", "program": "The DFT code and BoltzTraP2 26.3.1", "known_error": "In our only tests with gaps over 1 eV in r²SCAN, on three oxides and TiCoSb, whose gaps reach 2.2 eV, it fell short of all 14 measured coefficients, typically by a third."}, "notes": ["BoltzTraP2 interpolated the bands from 26 k-points that symmetry leaves distinct, and misses further points near the edges by about 1 meV.", "Each mass is that of one parabolic band with as many holes and the same conductivity or Seebeck coefficient.", "The values without an axis are for grains of all orientations side by side.", "While one sign of carrier conducts, the coefficient depends on how the relaxation time changes with energy, and not on its length. The second set of values has scattering in proportion to the density of states, which in doped crystals missed measurements by more, nearly always falling short, and sometimes had the wrong sign.", "The highest power factor is sought among the dopings of 10¹⁷ to 10²¹ per cm³ that give the coefficient the carriers' own sign, and leave the Fermi level within 0.5 eV of the gap.", "Doping only moves the Fermi level in the static crystal's bands, which is crude at 10²¹ per cm³. Phonon drag and polarons are left out, and whether the crystal can be so doped or so heated isn't calculated.", "The remaining notes are on the crystal's structure and ground state.", "In a chromate or an alkali metal's vanadate, the gap in r²SCAN can be too wide, as four were by 15 to 23% in our tests."], "structure": {"cell": {"a": 9.402, "c": 9.552}, "sites": [["Sr", "8g", 0.2435, 0.2435, 0], ["Al", "2a", 0, 0, 0], ["Al", "2b", 0, 0, 0.5], ["Al", "8i", 0.2485, 0, 0.2532], ["Cr", "2c", 0, 0.5, 0.25], ["O", "8h", 0.3388, 0.8388, 0.25], ["O", "8i", 0.1553, 0, 0.0966], ["O", "8i", 0.1635, 0, 0.4145], ["O", "8i", 0.3572, 0, 0.8507]], "relaxed_in": "r²SCAN", "starting_structure": "a calculated one from the Materials Project"}, "values": {"net_doping_per_cm3": [1e+18, 1e+19, 1e+20, 1e+21], "seebeck_coefficient_microvolt_per_K": {"300 K": [570, 373, 187, 58], "600 K": [662, 464, 270, 93], "900 K": [709, 511, 314, 125]}, "seebeck_coefficient_with_scattering_by_density_of_states_microvolt_per_K": {"300 K": [509, 313, 133, 25], "600 K": [602, 404, 211, 44], "900 K": [653, 455, 259, 73]}, "seebeck_coefficient_by_axis_microvolt_per_K": {"a": {"300 K": [570, 372, 187, 59], "600 K": [663, 465, 270, 95], "900 K": [711, 512, 316, 128]}, "c": {"300 K": [570, 373, 188, 57], "600 K": [662, 464, 269, 89], "900 K": [706, 508, 310, 120]}}, "conductivity_over_relaxation_time_1e18_per_ohm_m_s": {"300 K": [0.014, 0.14, 1.4, 11], "600 K": [0.012, 0.12, 1.2, 9.2], "900 K": [0.0092, 0.092, 0.9, 7.1]}, "conductivity_over_relaxation_time_by_axis_1e18_per_ohm_m_s": {"a": {"300 K": [0.014, 0.14, 1.3, 11], "600 K": [0.012, 0.12, 1.1, 9.0], "900 K": [0.009, 0.09, 0.88, 7.0]}, "c": {"300 K": [0.015, 0.15, 1.4, 12], "600 K": [0.013, 0.13, 1.2, 9.7], "900 K": [0.0097, 0.096, 0.94, 7.4]}}, "fermi_level_below_the_valence_band_top_eV": {"300 K": [-0.11, -0.05, 0.03, 0.17], "600 K": [-0.27, -0.16, -0.03, 0.14], "900 K": [-0.47, -0.29, -0.11, 0.11]}, "conductivity_mass_in_electron_masses": {"300 K": [2.0, 2.0, 2.1, 2.5], "600 K": [2.4, 2.4, 2.4, 3.1], "900 K": [3.1, 3.1, 3.1, 4.0]}, "seebeck_mass_in_electron_masses": {"300 K": [1.8, 1.8, 1.8, 2.0], "600 K": [1.9, 1.9, 1.9, 1.7], "900 K": [1.8, 1.8, 1.8, 1.6]}, "highest_power_factor_over_relaxation_time_1e10_W_per_m_K2_s": {"300 K": 5.2, "600 K": 11, "900 K": 13}, "doping_at_that_power_factor_per_cm3": {"300 K": 3e+20, "600 K": 4e+20, "900 K": 5e+20}, "seebeck_coefficient_at_that_power_factor_microvolt_per_K": {"300 K": 126, "600 K": 167, "900 K": 183}, "gap_of_these_bands_eV": 2.81}, "ground_state": {"method": "r²SCAN", "program": "dft", "energy_above_hull_meV_per_atom": 8, "magnetic_order": "none"}, "notes_on_the_results": {"notes": ["The bands have a gap of 2.81 eV, against a gap of 2.81 eV without spin–orbit coupling.", "Within 0.3 eV of their top, the valence bands have maxima at Γ (one valley).", "The remaining notes are on the crystal's structure and ground state.", "The crystal lies 8 meV per atom above another structure of this formula, in space group Pna2_1."]}, "run_times": {"this_property": ["r²SCAN+SOC single point with band energies, 2 runs (27 atoms, 3×3×3 k-mesh): 25 s (bands at 18 k-points) and 46 s (bands at 32 k-points) on 16 vCPUs (AMD EPYC).", "BoltzTraP2, band interpolation and Boltzmann transport (27 atoms, 36 bands, 26 irreducible k-points): 8 s on 4 vCPUs (AMD EPYC).", "BoltzTraP2, band interpolation and search for valleys (27 atoms, 36 bands, 26 irreducible k-points): 2 s on 4 vCPUs (AMD EPYC).", "Together these used 20 vCPU-minutes."]}}